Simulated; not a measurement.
{"formula": "Y3RuGe3", "space_group": "C2/m", "property": "plasma frequency and Fermi velocity", "method": {"name": "r²SCAN", "program": "The DFT code and BoltzTraP2 26.3.1", "known_error": "In our tests on 28 metals, its plasma frequencies missed the measured ones by 13% in the median and were mostly too high, most of all in the magnets Fe and FeSn, at 1.7 and 2.6 times the measured."}, "notes": ["BoltzTraP2 interpolated the bands from 614 irreducible k-points. The sums over the Fermi surface are at 300 K, without spin–orbit coupling. The plasma frequency is Drude's, unscreened. All electrons are taken to have one mean free path λ, which isn't calculated. Correlations that make electrons heavier are left out."], "structure": {"cell": {"a": 10.764, "b": 4.265, "c": 13.853, "beta": 110.67}, "sites": [["Y", "4i", 0.0234, 0, 0.3779], ["Y", "4i", 0.0992, 0, 0.9202], ["Y", "4i", 0.2427, 0, 0.2297], ["Ru", "4i", 0.2538, 0, 0.5865], ["Ge", "4i", 0.3621, 0, 0.455], ["Ge", "4i", 0.3765, 0, 0.9253], ["Ge", "4i", 0.4547, 0, 0.7604]], "relaxed_in": "r²SCAN", "starting_structure": "a calculated one from the Alexandria database"}, "values": {"plasma_frequency_eV": 2.32, "rms_fermi_velocity_1e5_m_per_s": 3.27, "resistivity_times_mean_free_path_1e-16_ohm_m2": 31.3, "lowest_plasma_frequency_eV": 2.13, "highest_plasma_frequency_eV": 2.67, "resistivity_times_mean_free_path_along_best_axis_1e-16_ohm_m2": 24.8, "resistivity_times_mean_free_path_along_worst_axis_1e-16_ohm_m2": 39.1}, "ground_state": {"method": "r²SCAN", "program": "dft", "energy_above_hull_meV_per_atom": 0, "magnetic_order": "none"}, "notes_on_the_results": {"notes": ["The plasma frequency is 2.67 eV at 4° from the normal to the bc plane and 2.13 across that direction, with a root mean square of 2.32. On their own k-mesh, these sums have 0.41 states per eV and atom at the Fermi level.", "The resistivity times λ is 24.8 × 10⁻¹⁶ Ω m² at 8° from the normal to the bc plane, 33.4 along b and 39.1 at 8° from c, with a harmonic mean of 31.3."]}, "run_times": {"this_property": ["r²SCAN single point with band energies, 5 runs (14 atoms, 144 k-points): from 14 s (bands at 82 k-points) to 42 s (bands at 614 k-points) on 16 vCPUs (AMD EPYC), summing to 2.5 min.", "BoltzTraP2, band interpolation and Boltzmann transport, 3 runs (14 atoms, 8 bands): from 2 s (82 irreducible k-points) to 5 s (614 irreducible k-points) on 4 vCPUs (Intel Xeon), summing to 10 s.", "Together these used 41 vCPU-minutes."]}}